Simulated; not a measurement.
{"material": "amorphous SiO₂/largely crystalline HfO₂ with an oxide layer of 75% Yb and 25% In", "family": "dipole layers between amorphous silica and largely crystalline hafnia", "design": {"dopant": "Yb", "codopant": "In", "share": 25}, "added_cations_1e14_per_cm2": {"In": 1.81, "Yb": 5.44}, "method": "Learned potentials made this structure. NEP89 quenched the two films, and PET-MAD relaxed them, and then, with every mass set to 25 u, melted the middle of the stack at 5000 K, held it at 3200 K for 4.5 ps, cooled it to 1400 K in 9 ps and then to 100 K, and relaxed it. r²SCAN in VASP at 420 eV (PAW, Γ point, dipole correction) then relaxed it for up to 12 steps, towards 0.12 eV/Å. Atoms tagged 0 stayed where the potentials put them, and those tagged 2 moved as one body. A threshold shift is the vacuum step of a blank, which is the same stack with a layer of HfO₂, less this stack's. The learned potential is poor for open 4f shells, so it melted Lu in place of Yb, and only the DFT relaxation tells the two apart. There Yb is trivalent, with its 4f electrons held in the core, so their levels are left out of the gap. Our DFT code has no PAW file of Eu, Gd or Yb with 4f in the core, so VASP calculated these cells. The undoped ones are our DFT code's.", "check_against_measurements": "This method missed its check: for six elements, differences between mean shifts were 0.32 V off, where 0.25 was allowed and predicting no change gives 0.44. That supports a large change's direction, and not its size. The other quantities are unchecked. No measured shift was compared for In. No measured shift was compared for Yb.", "limits": "There is no silicon channel, gate metal or fixed charge, and the layer was put at the interface by hand. The potentials have no explicit long-range electrostatics. PET-MAD's energies favour large dipoles more than r²SCAN's do, so it probably exaggerates differences between layers. The slab's free faces can set its gap. The melt's height is fixed by an assumed volume for each oxide, which the added thickness mostly repeats.", "note": "This is one small glass. Its step scatters from glass to glass by 0.6 to 1.2 V, depending on the layer, so only the mean of many is a prediction. A state's shares are of its weight inside VASP's PAW spheres, and another division would give other shares.", "zero_of_the_shifts": "The blank only adds HfO₂ to HfO₂, which should shift nothing, yet its vacuum step lies 0.26 ± 0.05 V from that of the stack with no layer, for an unknown cause. So the zero of these shifts is unsure by about that much, and those from the blank were mostly more negative than the measured ones. This layer's mean shift is negative from the blank and positive from the stack with no layer, so the calculation doesn't show which way it moves a threshold.", "threshold_shift_of_all_cells_V": {"mean": -0.165, "standard_error": 0.072, "cells": 125, "mean_from_the_stack_with_no_layer": 0.103}, "r2SCAN": {"vacuum_step_hafnia_less_silica_eV": 0.355, "slab_gap_eV": 3.48, "highest_filled_state_shares": {"Si": 0.01, "O": 0.92, "Hf": 0.01, "Yb": 0.06, "In": 0.0}, "lowest_empty_state_shares": {"Si": 0.25, "O": 0.53, "Hf": 0.02, "Yb": 0.1, "In": 0.1}, "threshold_shift_V": -1.316, "largest_force_left_eV_per_angstrom": 0.216, "dopants": {"In": {"effective_coordination_number": 4.75, "oxygen_bond_angstrom": 2.145, "share_of_its_oxygens_on_Si": 0.33, "share_of_its_oxygens_on_Hf": 0.56}, "Yb": {"effective_coordination_number": 5.25, "oxygen_bond_angstrom": 2.186, "share_of_its_oxygens_on_Si": 0.62, "share_of_its_oxygens_on_Hf": 0.42}}, "Si_O_Si_bridges": 39, "oxygens_on_one_Si": 17, "O_O_bonds": 0}, "structure_from_the_learned_potentials": {"cell_angstrom": [10.5, 10.5, 29.0], "elements": "Si O Si O O Si Si O Si O O O O Si O Si O O O O Si O Si O O Si Si Si O O O O Si O O Si O O O Si O O O Si O Si O O O O O O O Si Si O O O O O O O Si Si Si O Si O O Si O O Hf Hf Hf Hf Hf O O O Hf Hf O Hf Hf O O O O O O Hf O O O O O O Hf Hf O Hf O O O O O O Hf O O O Hf O Hf O Hf Hf O O O O O Hf O Hf O O O O O Hf Hf O Hf Hf O O O O O O O O Yb O O In Yb O O In O O O O Yb Yb Yb O Yb O O O", "tags": "11110010100100000000010111100001010100101010001010110011000111111111001122212222211122112112121211111212111212122212112122121212122112212111212211111111111111111111", "positions_angstrom": [[6.869, 4.755, 8.987], [3.649, 0.84, 12.007], [0.809, 2.613, 12.105], [2.014, 7.549, 15.172], [0.617, 8.298, 5.667], [5.634, 7.336, 8.348], [4.33, 5.876, 10.185], [6.863, 6.361, 8.798], [0.163, 0.191, 13.89], [8.092, 10.269, 7.744], [0.619, 5.64, 5.803], [4.782, 7.427, 9.725], [3.835, 1.949, 5.177], [0.667, 4.243, 6.633], [4.625, 6.351, 7.522], [8.202, 0.136, 6.149], [4.425, 3.103, 7.418], [7.179, 9.641, 5.337], [0.771, 4.534, 8.232], [8.822, 2.155, 8.378], [4.677, 1.736, 8.257], [5.325, 4.651, 9.621], [8.435, 2.931, 7.011], [10.235, 9.912, 10.28], [5.483, 1.371, 13.822], [4.308, 6.703, 13.167], [2.874, 1.115, 10.648], [1.352, 7.004, 6.263], [7.817, 1.752, 6.026], [5.42, 7.312, 5.176], [9.778, 3.491, 6.311], [2.393, 10.282, 9.793], [3.579, 0.453, 5.82], [7.282, 2.78, 12.207], [2.006, 3.444, 6.2], [2.206, 8.554, 13.907], [9.753, 10.49, 5.669], [1.272, 7.04, 7.897], [0.59, 6.43, 13.021], [5.799, 8.831, 5.742], [0.898, 9.323, 13.354], [2.869, 7.014, 5.715], [1.586, 2.047, 10.752], [7.788, 0.97, 8.792], [6.238, 1.427, 8.581], [0.658, 9.84, 6.165], [7.882, 4.115, 10.057], [2.009, 0.063, 5.61], [0.281, 6.111, 10.322], [0.725, 9.852, 7.774], [7.672, 0.515, 10.32], [2.639, 3.178, 15.266], [3.978, 0.544, 7.398], [3.627, 3.347, 6.023], [10.026, 6.31, 11.84], [9.78, 2.673, 11.564], [5.976, 8.555, 7.335], [4.214, 4.76, 5.424], [7.401, 4.099, 7.534], [1.527, 3.862, 12.718], [9.041, 7.553, 11.669], [4.077, 1.788, 9.762], [8.474, 3.67, 11.519], [1.28, 5.844, 9.099], [3.563, 3.028, 16.594], [4.577, 5.902, 11.783], [0.904, 10.011, 9.321], [9.029, 5.022, 12.181], [4.566, 9.791, 5.259], [4.319, 6.324, 5.919], [1.085, 1.409, 13.254], [2.799, 5.629, 9.688], [6.801, 4.459, 22.293], [9.388, 2.706, 23.391], [4.138, 9.708, 23.384], [0.514, 7.742, 18.534], [9.391, 9.705, 23.389], [8.242, 0.959, 23.817], [5.392, 6.206, 21.808], [2.67, 6.208, 22.004], [1.554, 4.459, 22.295], [5.451, 5.732, 15.749], [4.423, 4.651, 19.758], [8.924, 4.166, 16.243], [9.388, 6.204, 23.39], [5.432, 4.461, 23.768], [7.015, 8.056, 20.168], [1.848, 4.4, 20.185], [0.182, 7.961, 23.757], [9.009, 2.752, 15.003], [4.8, 9.999, 18.798], [1.555, 7.959, 22.287], [7.274, 0.948, 20.244], [8.24, 4.459, 23.819], [3.184, 9.761, 14.558], [0.181, 4.454, 23.765], [4.67, 7.05, 17.007], [9.9, 5.986, 18.543], [3.187, 6.115, 19.854], [9.079, 10.451, 16.853], [5.09, 2.075, 18.894], [6.804, 7.954, 22.289], [4.313, 7.755, 19.639], [2.668, 2.711, 22.007], [2.525, 0.981, 20.174], [9.392, 0.671, 18.775], [5.523, 7.388, 14.045], [0.143, 2.701, 21.809], [8.082, 2.528, 19.217], [7.922, 6.204, 21.997], [5.225, 9.454, 16.413], [5.389, 2.717, 21.808], [6.805, 0.958, 22.289], [2.667, 9.709, 21.996], [8.386, 9.748, 19.855], [5.431, 0.96, 23.756], [5.729, 0.787, 17.536], [3.12, 9.602, 19.772], [8.242, 7.951, 23.817], [7.313, 5.149, 15.613], [7.917, 2.71, 22.002], [2.991, 7.962, 23.814], [9.523, 8.076, 19.881], [4.138, 2.71, 23.394], [1.78, 7.977, 20.233], [1.552, 0.958, 22.29], [7.077, 6.567, 18.077], [2.991, 0.957, 23.815], [9.51, 3.391, 18.062], [0.14, 9.71, 21.804], [5.432, 7.959, 23.76], [5.854, 8.145, 18.354], [3.602, 2.839, 19.869], [2.991, 4.462, 23.824], [4.14, 6.209, 23.393], [8.238, 6.298, 19.618], [5.39, 9.704, 21.801], [2.103, 9.208, 18.047], [7.622, 4.374, 20.021], [7.36, 2.03, 17.447], [0.147, 6.204, 21.81], [7.516, 10.485, 15.506], [0.182, 0.954, 23.763], [7.914, 9.706, 22.007], [1.62, 5.187, 14.383], [4.221, 1.531, 16.332], [3.892, 5.572, 14.278], [3.274, 8.591, 16.498], [8.562, 9.497, 11.61], [9.226, 0.259, 13.17], [7.331, 9.681, 18.091], [5.861, 9.515, 14.424], [6.635, 9.935, 12.536], [2.678, 3.085, 17.965], [0.256, 4.859, 16.027], [9.875, 8.741, 17.231], [5.851, 1.188, 11.643], [7.698, 1.56, 14.057], [0.906, 4.425, 18.197], [3.152, 7.802, 12.804], [3.372, 1.417, 14.184], [2.028, 6.296, 18.19], [4.719, 4.148, 16.591], [0.037, 0.306, 15.477]]}, "structure_after_r2SCAN": {"cell_angstrom": [10.5, 10.5, 29.0], "elements": "Si O Si O O Si Si O Si O O O O Si O Si O O O O Si O Si O O Si Si Si O O O O Si O O Si O O O Si O O O Si O Si O O O O O O O Si Si O O O O O O O Si Si Si O Si O O Si O O Hf Hf Hf Hf Hf O O O Hf Hf O Hf Hf O O O O O O Hf O O O O O O Hf Hf O Hf O O O O O O Hf O O O Hf O Hf O Hf Hf O O O O O Hf O Hf O O O O O Hf Hf O Hf Hf O O O O O O O O Yb O O In Yb O O In O O O O Yb Yb Yb O Yb O O O", "tags": "11110010100100000000010111100001010100101010001010110011000111111111001122212222211122112112121211111212111212122212112122121212122112212111212211111111111111111111", "positions_angstrom": [[6.842, 4.755, 8.985], [3.619, 0.894, 12.014], [0.789, 2.667, 12.041], [1.899, 7.608, 15.116], [0.617, 8.298, 5.667], [5.634, 7.336, 8.348], [4.298, 5.915, 10.19], [6.863, 6.361, 8.798], [0.07, 0.326, 13.887], [8.092, 10.269, 7.744], [0.619, 5.64, 5.803], [4.765, 7.462, 9.702], [3.835, 1.949, 5.177], [0.667, 4.243, 6.633], [4.625, 6.351, 7.522], [8.202, 0.136, 6.149], [4.425, 3.103, 7.418], [7.179, 9.641, 5.337], [0.771, 4.534, 8.232], [8.822, 2.155, 8.378], [4.677, 1.736, 8.257], [5.292, 4.688, 9.624], [8.435, 2.931, 7.011], [10.214, 9.841, 10.268], [5.442, 1.368, 13.814], [4.203, 6.833, 13.145], [2.852, 1.123, 10.643], [1.352, 7.004, 6.263], [7.817, 1.752, 6.026], [5.42, 7.312, 5.176], [9.778, 3.491, 6.311], [2.373, 10.271, 9.816], [3.579, 0.453, 5.82], [7.25, 2.779, 12.177], [2.006, 3.444, 6.2], [2.054, 8.637, 13.871], [9.753, 10.49, 5.669], [1.272, 7.04, 7.897], [0.532, 6.499, 12.945], [5.799, 8.831, 5.742], [0.718, 9.404, 13.353], [2.869, 7.014, 5.715], [1.569, 2.064, 10.702], [7.788, 0.97, 8.792], [6.238, 1.427, 8.581], [0.658, 9.84, 6.165], [7.847, 4.092, 10.033], [2.009, 0.063, 5.61], [0.215, 6.124, 10.283], [0.725, 9.852, 7.774], [7.673, 0.508, 10.316], [2.541, 3.293, 15.182], [3.978, 0.544, 7.398], [3.627, 3.347, 6.023], [9.947, 6.34, 11.788], [9.765, 2.71, 11.488], [5.976, 8.555, 7.335], [4.214, 4.76, 5.424], [7.401, 4.099, 7.534], [1.496, 3.942, 12.613], [8.935, 7.556, 11.595], [4.065, 1.77, 9.749], [8.441, 3.672, 11.498], [1.254, 5.851, 9.102], [3.429, 3.171, 16.545], [4.52, 6.006, 11.781], [0.898, 9.949, 9.33], [8.976, 5.038, 12.145], [4.566, 9.791, 5.259], [4.319, 6.324, 5.919], [1.05, 1.483, 13.214], [2.771, 5.663, 9.69], [6.485, 4.672, 22.204], [9.072, 2.918, 23.302], [3.822, 9.921, 23.295], [0.346, 7.93, 18.467], [9.074, 9.918, 23.3], [7.925, 1.172, 23.728], [5.076, 6.419, 21.719], [2.354, 6.421, 21.915], [1.238, 4.672, 22.206], [5.319, 5.875, 15.714], [4.173, 4.836, 19.714], [8.805, 4.426, 16.178], [9.071, 6.417, 23.302], [5.116, 4.674, 23.678], [6.808, 8.258, 20.117], [1.604, 4.609, 20.116], [-0.135, 8.174, 23.668], [8.89, 3.01, 14.951], [4.664, 10.176, 18.83], [1.238, 8.172, 22.198], [7.051, 1.164, 20.156], [7.924, 4.672, 23.73], [2.977, 9.868, 14.545], [-0.135, 4.667, 23.676], [4.556, 7.204, 16.944], [9.736, 6.183, 18.48], [2.984, 6.326, 19.832], [8.969, 10.587, 16.865], [4.803, 2.272, 18.833], [6.487, 8.166, 22.2], [4.102, 7.933, 19.522], [2.351, 2.924, 21.918], [2.301, 1.171, 20.109], [9.253, 0.838, 18.784], [5.407, 7.519, 14.032], [-0.173, 2.914, 21.72], [7.985, 2.714, 19.179], [7.606, 6.417, 21.908], [5.096, 9.629, 16.42], [5.072, 2.93, 21.719], [6.488, 1.171, 22.2], [2.351, 9.922, 21.907], [8.183, 9.956, 19.849], [5.114, 1.173, 23.667], [5.553, 0.972, 17.593], [2.943, 9.8, 19.727], [7.925, 8.164, 23.728], [7.181, 5.37, 15.536], [7.6, 2.923, 21.914], [2.675, 8.175, 23.725], [9.326, 8.301, 19.759], [3.822, 2.923, 23.305], [1.568, 8.186, 20.171], [1.236, 1.171, 22.201], [6.949, 6.788, 18.025], [2.675, 1.17, 23.726], [9.361, 3.579, 17.955], [-0.176, 9.922, 21.714], [5.116, 8.172, 23.671], [5.695, 8.336, 18.297], [3.34, 3.041, 19.816], [2.674, 4.675, 23.735], [3.823, 6.422, 23.304], [8.084, 6.514, 19.568], [5.074, 9.917, 21.712], [1.954, 9.408, 17.997], [7.51, 4.576, 19.925], [7.19, 2.182, 17.46], [-0.17, 6.417, 21.721], [7.511, 10.565, 15.459], [-0.135, 1.166, 23.674], [7.598, 9.919, 21.918], [1.534, 5.255, 14.333], [4.085, 1.668, 16.304], [3.783, 5.69, 14.236], [3.122, 8.696, 16.477], [8.568, 9.537, 11.661], [9.146, 0.442, 13.143], [7.204, 9.864, 18.053], [5.861, 9.604, 14.463], [6.602, 9.912, 12.517], [2.49, 3.287, 17.876], [0.147, 5.058, 15.964], [9.773, 8.882, 17.103], [5.825, 1.149, 11.659], [7.639, 1.704, 14.102], [0.752, 4.638, 18.108], [3.037, 7.92, 12.762], [3.313, 1.486, 14.186], [1.871, 6.509, 18.139], [4.604, 4.275, 16.523], [-0.091, 0.516, 15.46]]}, "run_times": ["melt and quench of 2 cells with the learned potential PET-MAD, 64 runs (164 atoms): 4,088 to 6,541 s each on 4 vCPUs (AMD EPYC).", "r²SCAN relaxation in VASP, 127 runs (164 atoms): 902 to 9,894 s each on 16 vCPUs (AMD EPYC, Intel Xeon).", "HSE06 single point in VASP, 4 runs (164 atoms): 1,234 to 2,274 s each on 16 vCPUs (AMD EPYC).", "r²SCAN relaxation in VASP, with no result as it passed its time limit: 24,004 s on 16 vCPUs (AMD EPYC)."]}